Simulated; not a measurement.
{"formula": "Na2BeB2O5", "space_group": "C2/c", "property": "infrared spectrum", "method": {"name": "r²SCAN, from the harmonic vibrations at Γ and the Born charges", "program": "dft", "known_error": "In our tests of r²SCAN on 200 measured infrared and Raman lines of 41 crystals, half of the frequencies were within 1.6% and nine in ten within 7%, soft ones worst, but no intensity was compared with a measurement."}, "notes": ["By symmetry, the optical modes are 14Ag + 16Bg, seen in Raman spectra alone; and 13Au + 14Bu, seen in infrared spectra alone.", "Only a few kinds of bond are examined in naming a mode's motion, so it may also stretch others.", "The lines are at their harmonic, transverse frequencies. Stability away from Γ wasn't calculated. Intensities are areas, averaged over directions and for a mole of the formula as it's written. A relative one has the largest as 100, and is null where symmetry forbids the line. Brackets give the direction of the field that is absorbed. Only the main shares of the kinetic energy are given.", "The remaining notes are on the crystal's structure and ground state.", "The gap in r²SCAN is typically 20 to 30% too narrow, by our tests."], "caution": "Some of these results are doubtful; see the notes after them.", "structure": {"cell": {"a": 5.782, "b": 8.143, "c": 8.868, "beta": 100.28}, "sites": [["Na", "8f", 0.0148, 0.1948, 0.0749], ["Be", "4e", 0, 0.7904, 0.25], ["B", "8f", 0.1652, 0.4928, 0.6768], ["O", "4e", 0, 0.4267, 0.25], ["O", "8f", 0.1559, 0.3277, 0.6588], ["O", "8f", 0.1697, 0.0888, 0.8722]], "relaxed_in": "r²SCAN", "starting_structure": "a measured one from the Crystallography Open Database"}, "values": {"infrared_active_lines": 27, "strongest_line_cm-1": 1187, "its_intensity_km_per_mol": 1879, "total_intensity_km_per_mol": 6696, "highest_polar_longitudinal_frequency_cm-1": 1517, "lines": [{"frequency_cm-1": 97, "symmetry": "Ag", "relative_intensity": null, "raman_active": true, "kinetic_energy": "O 64%, B 17%", "motion": "shifts B₂O₅ groups"}, {"frequency_cm-1": 101, "symmetry": "Bg", "relative_intensity": null, "raman_active": true, "kinetic_energy": "O 61%, B 17%", "motion": "shifts B₂O₅ groups"}, {"frequency_cm-1": 131, "symmetry": "Bg", "relative_intensity": null, "raman_active": true, "kinetic_energy": "O 49%, Na 41%"}, {"frequency_cm-1": 140, "symmetry": "Au (∥ b)", "relative_intensity": 0, "raman_active": false, "kinetic_energy": "Na 82%, O 17%"}, {"frequency_cm-1": 141, "symmetry": "Bu (⊥ b)", "relative_intensity": 0, "raman_active": false, "kinetic_energy": "Na 70%, O 28%"}, {"frequency_cm-1": 165, "symmetry": "Bg", "relative_intensity": null, "raman_active": true, "kinetic_energy": "O 79%"}, {"frequency_cm-1": 167, "symmetry": "Bu (⊥ b)", "relative_intensity": 4, "raman_active": false, "kinetic_energy": "O 47%, Na 45%"}, {"frequency_cm-1": 172, "symmetry": "Bg", "relative_intensity": null, "raman_active": true, "kinetic_energy": "O 56%, Na 39%"}, {"frequency_cm-1": 172, "symmetry": "Ag", "relative_intensity": null, "raman_active": true, "kinetic_energy": "Na 85%"}, {"frequency_cm-1": 182, "symmetry": "Bu (⊥ b)", "relative_intensity": 0, "raman_active": false, "kinetic_energy": "O 68%, Na 30%", "motion": "turns B₂O₅ groups"}, {"frequency_cm-1": 188, "symmetry": "Au (∥ b)", "relative_intensity": 8, "raman_active": false, "kinetic_energy": "Na 68%, O 24%"}, {"frequency_cm-1": 189, "symmetry": "Bg", "relative_intensity": null, "raman_active": true, "kinetic_energy": "Na 58%, O 40%"}, {"frequency_cm-1": 189, "symmetry": "Ag", "relative_intensity": null, "raman_active": true, "kinetic_energy": "Na 83%, O 15%"}, {"frequency_cm-1": 204, "symmetry": "Bu (⊥ b)", "relative_intensity": 6, "raman_active": false, "kinetic_energy": "O 66%, Na 31%"}, {"frequency_cm-1": 212, "symmetry": "Bg", "relative_intensity": null, "raman_active": true, "kinetic_energy": "Na 57%, O 37%"}, {"frequency_cm-1": 227, "symmetry": "Ag", "relative_intensity": null, "raman_active": true, "kinetic_energy": "O 71%, Na 24%", "motion": "bends B₂O₅ groups"}, {"frequency_cm-1": 227, "symmetry": "Au (∥ b)", "relative_intensity": 0, "raman_active": false, "kinetic_energy": "Na 54%, O 42%"}, {"frequency_cm-1": 238, "symmetry": "Bg", "relative_intensity": null, "raman_active": true, "kinetic_energy": "Na 84%"}, {"frequency_cm-1": 250, "symmetry": "Ag", "relative_intensity": null, "raman_active": true, "kinetic_energy": "Na 94%"}, {"frequency_cm-1": 258, "symmetry": "Bu (⊥ b)", "relative_intensity": 8, "raman_active": false, "kinetic_energy": "Na 64%, O 27%"}, {"frequency_cm-1": 265, "symmetry": "Au (∥ b)", "relative_intensity": 0, "raman_active": false, "kinetic_energy": "Na 55%, O 43%"}, {"frequency_cm-1": 352, "symmetry": "Ag", "relative_intensity": null, "raman_active": true, "kinetic_energy": "O 92%", "motion": "bends B₂O₅ groups"}, {"frequency_cm-1": 353, "symmetry": "Au (∥ b)", "relative_intensity": 0, "raman_active": false, "kinetic_energy": "O 87%", "motion": "bends B₂O₅ groups"}, {"frequency_cm-1": 366, "symmetry": "Bg", "relative_intensity": null, "raman_active": true, "kinetic_energy": "O 84%", "motion": "turns B₂O₅ groups"}, {"frequency_cm-1": 376, "symmetry": "Bu (⊥ b)", "relative_intensity": 0, "raman_active": false, "kinetic_energy": "O 87%", "motion": "turns B₂O₅ groups"}, {"frequency_cm-1": 401, "symmetry": "Au (∥ b)", "relative_intensity": 1, "raman_active": false, "kinetic_energy": "O 84%"}, {"frequency_cm-1": 404, "symmetry": "Ag", "relative_intensity": null, "raman_active": true, "kinetic_energy": "O 86%"}, {"frequency_cm-1": 474, "symmetry": "Bu (⊥ b)", "relative_intensity": 2, "raman_active": false, "kinetic_energy": "O 86%", "motion": "bends B₂O₅ groups"}, {"frequency_cm-1": 478, "symmetry": "Bg", "relative_intensity": null, "raman_active": true, "kinetic_energy": "O 86%", "motion": "bends B₂O₅ groups"}, {"frequency_cm-1": 498, "symmetry": "Ag", "relative_intensity": null, "raman_active": true, "kinetic_energy": "O 83%", "motion": "bends B₂O₅ groups"}, {"frequency_cm-1": 498, "symmetry": "Au (∥ b)", "relative_intensity": 2, "raman_active": false, "kinetic_energy": "O 78%, B 16%", "motion": "bends B₂O₅ groups"}, {"frequency_cm-1": 570, "symmetry": "Bg", "relative_intensity": null, "raman_active": true, "kinetic_energy": "O 52%, Be 29%, B 19%", "motion": "bends B₂O₅ groups"}, {"frequency_cm-1": 570, "symmetry": "Bu (⊥ b)", "relative_intensity": 1, "raman_active": false, "kinetic_energy": "O 49%, Be 33%, B 18%", "motion": "bends B₂O₅ groups"}, {"frequency_cm-1": 681, "symmetry": "Bu (⊥ b)", "relative_intensity": 18, "raman_active": false, "kinetic_energy": "Be 74%", "motion": "stretches Be–O"}, {"frequency_cm-1": 689, "symmetry": "Bg", "relative_intensity": null, "raman_active": true, "kinetic_energy": "Be 70%, B 18%", "motion": "stretches Be–O"}, {"frequency_cm-1": 691, "symmetry": "Au (∥ b)", "relative_intensity": 14, "raman_active": false, "kinetic_energy": "O 65%, Be 23%", "motion": "bends B₂O₅ groups"}, {"frequency_cm-1": 693, "symmetry": "Ag", "relative_intensity": null, "raman_active": true, "kinetic_energy": "O 64%, Be 27%", "motion": "bends B₂O₅ groups"}, {"frequency_cm-1": 730, "symmetry": "Au (∥ b)", "relative_intensity": 23, "raman_active": false, "kinetic_energy": "B 46%, Be 34%, O 20%", "motion": "bends B₂O₅ groups"}, {"frequency_cm-1": 735, "symmetry": "Bu (⊥ b)", "relative_intensity": 23, "raman_active": false, "kinetic_energy": "B 61%, O 26%", "motion": "bends B₂O₅ groups"}, {"frequency_cm-1": 736, "symmetry": "Ag", "relative_intensity": null, "raman_active": true, "kinetic_energy": "Be 39%, B 38%, O 22%"}, {"frequency_cm-1": 749, "symmetry": "Bg", "relative_intensity": null, "raman_active": true, "kinetic_energy": "B 45%, O 29%, Be 27%", "motion": "bends B₂O₅ groups"}, {"frequency_cm-1": 765, "symmetry": "Ag", "relative_intensity": null, "raman_active": true, "kinetic_energy": "O 48%, B 38%", "motion": "bends B₂O₅ groups"}, {"frequency_cm-1": 769, "symmetry": "Au (∥ b)", "relative_intensity": 16, "raman_active": false, "kinetic_energy": "O 53%, B 24%, Be 22%", "motion": "bends B₂O₅ groups"}, {"frequency_cm-1": 808, "symmetry": "Bu (⊥ b)", "relative_intensity": 18, "raman_active": false, "kinetic_energy": "Be 54%, O 39%", "motion": "stretches Be–O"}, {"frequency_cm-1": 846, "symmetry": "Bg", "relative_intensity": null, "raman_active": true, "kinetic_energy": "O 42%, Be 42%, B 15%", "motion": "stretches Be–O"}, {"frequency_cm-1": 887, "symmetry": "Ag", "relative_intensity": null, "raman_active": true, "kinetic_energy": "O 86%", "motion": "stretches B–O symmetrically"}, {"frequency_cm-1": 892, "symmetry": "Au (∥ b)", "relative_intensity": 0, "raman_active": false, "kinetic_energy": "O 87%", "motion": "stretches B–O symmetrically"}, {"frequency_cm-1": 1025, "symmetry": "Bu (⊥ b)", "relative_intensity": 2, "raman_active": false, "kinetic_energy": "O 97%", "motion": "stretches B–O"}, {"frequency_cm-1": 1026, "symmetry": "Bg", "relative_intensity": null, "raman_active": true, "kinetic_energy": "O 96%", "motion": "stretches B–O"}, {"frequency_cm-1": 1187, "symmetry": "Bu (⊥ b)", "relative_intensity": 100, "raman_active": false, "kinetic_energy": "B 61%, O 37%", "motion": "stretches B–O"}, {"frequency_cm-1": 1231, "symmetry": "Bg", "relative_intensity": null, "raman_active": true, "kinetic_energy": "B 59%, O 37%", "motion": "stretches B–O"}, {"frequency_cm-1": 1297, "symmetry": "Ag", "relative_intensity": null, "raman_active": true, "kinetic_energy": "B 71%, O 29%", "motion": "stretches B–O symmetrically"}, {"frequency_cm-1": 1305, "symmetry": "Au (∥ b)", "relative_intensity": 10, "raman_active": false, "kinetic_energy": "B 72%, O 28%", "motion": "stretches B–O symmetrically"}, {"frequency_cm-1": 1361, "symmetry": "Bu (⊥ b)", "relative_intensity": 16, "raman_active": false, "kinetic_energy": "B 74%, O 25%", "motion": "stretches B–O antisymmetrically"}, {"frequency_cm-1": 1367, "symmetry": "Bg", "relative_intensity": null, "raman_active": true, "kinetic_energy": "B 73%, O 25%", "motion": "stretches B–O antisymmetrically"}, {"frequency_cm-1": 1382, "symmetry": "Ag", "relative_intensity": null, "raman_active": true, "kinetic_energy": "B 76%, O 22%", "motion": "stretches B–O antisymmetrically"}, {"frequency_cm-1": 1383, "symmetry": "Au (∥ b)", "relative_intensity": 85, "raman_active": false, "kinetic_energy": "B 77%, O 21%", "motion": "stretches B–O antisymmetrically"}]}, "ground_state": {"method": "r²SCAN", "program": "dft", "energy_above_hull_meV_per_atom": 0, "magnetic_order": "none"}, "notes_on_the_results": {"notes": ["The second strongest line, at 1383 cm⁻¹, is 85% as strong as the strongest, so a small error could make them change places.", "The Born charges, as means over directions and each element's atoms, are 1.08 for Na, 1.83 for Be, 1.97 for B and −1.59 for O. A line's dipole needn't follow from the mean Born charges, since their principal values run from 1.40 to 2.21 for Be, from 0.63 to 2.87 for B and from −2.62 to −0.58 for O."]}, "run_times": {"this_property": ["r²SCAN DFPT Γ-point phonons, permittivity and Born charges with their ground state (20 atoms, 42 k-points, further k-points of its own for the field's response): 41 s on 16 vCPUs (Intel Xeon)."]}}